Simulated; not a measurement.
{"formula": "Ti3O3N2", "space_group": "Cmcm", "property": "infrared spectrum", "method": {"name": "r²SCAN, from the harmonic vibrations at Γ and the Born charges", "program": "dft", "known_error": "In our tests of r²SCAN on 200 measured infrared and Raman lines of 41 crystals, half of the frequencies were within 1.6% and nine in ten within 7%, soft ones worst, but no intensity was compared with a measurement."}, "notes": ["By symmetry, the optical modes are 8Ag + 5B1g + 3B2g + 8B3g, seen in Raman spectra alone; 7B1u + 7B2u + 4B3u, seen in infrared spectra alone; and 3Au, seen in neither.", "The lines are at their harmonic, transverse frequencies. Stability away from Γ wasn't calculated. Only some are described one by one, mostly the strongest. Intensities are areas, averaged over directions and for a mole of the formula as it's written. A relative one has the largest as 100, and is null where symmetry forbids the line. Brackets give the direction of the field that is absorbed. Only the main shares of the kinetic energy are given. A line with no motion named may still stretch bonds.", "The remaining notes are on the crystal's structure and ground state.", "The gap in r²SCAN is typically 20 to 30% too narrow, by our tests."], "structure": {"cell": {"a": 3.813, "b": 9.749, "c": 9.833}, "sites": [["Ti", "4c", 0, 0.1992, 0.25], ["Ti", "8f", 0, 0.1433, 0.5528], ["O", "4c", 0, 0.7511, 0.25], ["O", "8f", 0, 0.0449, 0.118], ["N", "8f", 0, 0.3071, 0.0772]], "relaxed_in": "r²SCAN", "starting_structure": "a calculated one from the Materials Project"}, "values": {"infrared_active_lines": 18, "strongest_line_cm-1": 410, "its_intensity_km_per_mol": 7609, "total_intensity_km_per_mol": 19634, "highest_polar_longitudinal_frequency_cm-1": 839, "lines": [{"frequency_cm-1": 128, "symmetry": "B1u (∥ c)", "relative_intensity": 3, "raman_active": false, "kinetic_energy": "Ti 72%, N 15%"}, {"frequency_cm-1": 257, "symmetry": "B1u (∥ c)", "relative_intensity": 61, "raman_active": false, "kinetic_energy": "Ti 51%, O 31%, N 18%", "motion": "stretches Ti–O and Ti–N"}, {"frequency_cm-1": 282, "symmetry": "B3u (∥ a)", "relative_intensity": 6, "raman_active": false, "kinetic_energy": "O 84%, Ti 16%"}, {"frequency_cm-1": 342, "symmetry": "B1u (∥ c)", "relative_intensity": 5, "raman_active": false, "kinetic_energy": "O 48%, N 30%, Ti 22%", "motion": "stretches Ti–O"}, {"frequency_cm-1": 410, "symmetry": "B3u (∥ a)", "relative_intensity": 100, "raman_active": false, "kinetic_energy": "O 40%, N 40%, Ti 20%", "motion": "stretches Ti–N and Ti–O"}, {"frequency_cm-1": 436, "symmetry": "B2u (∥ b)", "relative_intensity": 28, "raman_active": false, "kinetic_energy": "O 35%, Ti 33%, N 33%"}, {"frequency_cm-1": 497, "symmetry": "B2u (∥ b)", "relative_intensity": 27, "raman_active": false, "kinetic_energy": "O 48%, N 43%", "motion": "stretches Ti–O"}, {"frequency_cm-1": 556, "symmetry": "B1u (∥ c)", "relative_intensity": 7, "raman_active": false, "kinetic_energy": "N 69%, O 25%", "motion": "stretches Ti–N"}, {"frequency_cm-1": 608, "symmetry": "B3u (∥ a)", "relative_intensity": 6, "raman_active": false, "kinetic_energy": "O 53%, N 46%", "motion": "stretches Ti–O and Ti–N"}, {"frequency_cm-1": 742, "symmetry": "B3g", "relative_intensity": null, "raman_active": true, "kinetic_energy": "O 49%, N 33%, Ti 18%", "motion": "stretches Ti–O"}], "all_absorbing_lines_cm-1": [128, 171, 247, 257, 267, 282, 321, 330, 342, 410, 436, 497, 501, 556, 608, 669, 682, 735], "their_relative_intensities": [3, 0, 4, 61, 1, 6, 1, 0, 5, 100, 28, 27, 1, 7, 6, 1, 2, 2]}, "ground_state": {"method": "r²SCAN", "program": "dft", "energy_above_hull_meV_per_atom": 14, "magnetic_order": "none"}, "notes_on_the_results": {"notes": ["The Born charges, as means over directions and each element's atoms, are 5.61 for Ti, −3.00 for O and −3.92 for N."]}, "run_times": {"this_property": ["r²SCAN DFPT Γ-point phonons, permittivity and Born charges with their ground state (16 atoms, 80 k-points, 320-point k-mesh for the field's response in a reduced basis): 6.8 min on 16 vCPUs (Intel Xeon)."]}}